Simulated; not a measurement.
{"formula": "Rb2HgNpCl6", "space_group": "R-3", "property": "band gap", "method": {"name": "HSE06, without phonons or spin–orbit coupling", "program": "dft", "known_error": "We have no test on such magnets, and in our tests on four magnetic dioxides of actinides HSE06 missed the measured gap by 0.3 eV on average."}, "notes": ["The least direct gap is taken within one spin.", "Spin–orbit coupling, which is left out, splits a partly filled f shell, and may change this gap markedly.", "Coordinates of k are in the reciprocal axes of the conventional cell.", "The remaining notes are on the crystal's structure and ground state.", "A partly filled 5f shell has several states in r²SCAN, and a calculation can end in one that is up to 0.1 eV per atom above the lowest, with another gap and another ranking of the magnetic orders.", "The ground state's moments on neptunium are the spins alone, without the orbital moments that spin–orbit coupling brings. The real moments on neptunium, and their order, may be quite different, or they may vanish.", "r²SCAN puts the filled 5f levels of neptunium too high and the empty ones too low, so the real gap may be much wider than r²SCAN's, as it was by 1.5 to 2 eV in our tests of three dioxides.", "r²SCAN+rVV10 can choose the wrong magnetic order, or give one to a crystal that really has none."], "caution": "The crystal's structure or ground state is in some doubt; see the notes after the results.", "values": {"band_gap_eV": 2.14, "gap_type": "indirect", "valence_top_at": "zone-boundary point k = (0, 0, 1.5)", "conduction_bottom_at": "zone-boundary point k = (0, 0.5, 1)", "least_direct_gap_eV": 2.18, "least_direct_gap_at": "zone-boundary point k = (0, 0, 1.5)", "band_gap_with_spin_orbit_eV": null}, "structure": {"cell": {"a": 8.447, "c": 16.26}, "sites": [["Rb", "6c", 0, 0, 0.2338], ["Hg", "3a", 0, 0, 0], ["Np", "3b", 0, 0, 0.5], ["Cl", "18f", 0.0186, 0.2624, 0.5914]], "relaxed_in": "r²SCAN+rVV10", "starting_structure": "a calculated one from the Alexandria database"}, "ground_state": {"method": "r²SCAN+rVV10", "program": "dft", "energy_above_hull_meV_per_atom": 103, "band_gap_eV": 1.32, "band_gap_with_spin_orbit_eV": 1.21, "magnetic_order": "ferromagnetic", "kind_of_order_is_decided_in_this_method": false}, "notes_on_the_results": {"notes": ["Both edges belong to the majority spin.", "HSE06 with spin–orbit coupling isn't set up here for magnets. The change that the coupling makes in r²SCAN+rVV10 would leave a gap of 2.04 eV, but what it does to this partly filled shell there needn't hold in HSE06.", "The remaining notes are on the crystal's structure and ground state.", "The crystal's relaxation moved far from the starting structure.", "The crystal's relaxation began in space group R3 with 10 atoms in the primitive cell, and ended within 0.03 Å of the higher symmetry of space group R-3.", "The magnetic order is undecided, since the lowest states are too close to rank with confidence.", "The magnetic order is in doubt, since the runs that ranked the orders may have filled the orbitals differently.", "An earlier run with moments ended about 59 meV per atom below the ground state that is given, in a state of the electrons that the final runs didn't find again. So the crystal's energy is probably too high by about that, and the differences between its magnetic orders are in doubt."]}, "run_times": {"this_property": ["HSE06 single point with band energies, 2 runs (10 atoms, 3×3×3 k-mesh, bands at 3 k-points, spin-polarised): 2.7 to 6.5 min each on 16 vCPUs (Intel Xeon).", "PBEsol+U single point, 4 runs (10 atoms, 9 k-points, spin-polarised): 10 s to 1.7 min each on 4 vCPUs (Intel Xeon), summing to 3.5 min.", "PBEsol+U search for the lowest filling of the orbitals (10 atoms, 9 k-points, spin-polarised, light settings): 96 s on 4 vCPUs (Intel Xeon).", "Together these used 2.8 vCPU-hours."]}}